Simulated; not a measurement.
{"formula": "HfCr2Pt9", "space_group": "P4/mmm", "property": "electric field gradients and quadrupole couplings", "method": {"name": "r²SCAN", "program": "dft", "known_error": "These runs use the DFT code's usual PAW data, as the ground state did."}, "notes": ["The gradients are for atoms at rest. Vzz is the tensor's principal value of largest size. A coupling is the size of eQVzz/h, for the isotope's tabulated quadrupole moment Q (Stone, IAEA, INDC(NDS)-0833, 2021). A site's number counts its element's sites in the structure's order.", "Spin–orbit coupling is left out, which can move the gradients at and beside Hf and Pt. In our tests it moved some heavy elements' by next to nothing, and Bi's in Bi₂Se₃ by over half.", "The gradients are those of the magnetic state, whose order, uneven filling of the orbitals or slight distortion can give a site a gradient or an asymmetry that the structure's symmetry forbids. Where it makes a site's atoms differ, the largest is given. An NQR line leaves out the hyperfine field of that order, which would split it.", "The remaining notes are on the crystal's structure and ground state.", "r²SCAN puts the magnetic metals Cr, Fe and Co too low in energy beside many of their compounds, so one that has been made can seem unstable, most of all where that element is among its competing phases.", "r²SCAN can give a metal moments that are too large, or that the real one lacks, and can choose the wrong order."], "caution": "Some of these results are doubtful; see the notes after them.", "values": {"sites": {"Hf": {"Vzz_1e21_V_per_m2": -1.94, "asymmetry": 0.0, "isotope": "177Hf", "quadrupole_coupling_size_MHz": 158, "highest_NQR_line_MHz": 33.9}, "Cr": {"Vzz_1e21_V_per_m2": -0.24, "asymmetry": 0.0, "isotope": "53Cr", "quadrupole_coupling_size_MHz": 0.853, "highest_NQR_line_MHz": 0.427}, "Pt1": {"Vzz_1e21_V_per_m2": -9.23, "asymmetry": 0.0, "Vzz_axis": "along c"}, "Pt2": {"Vzz_1e21_V_per_m2": -5.59, "asymmetry": 0.18, "Vzz_axis": "at right angles to c"}, "Pt3": {"Vzz_1e21_V_per_m2": -2.71, "asymmetry": 0.0, "Vzz_axis": "along c"}, "Pt4": {"Vzz_1e21_V_per_m2": -4.25, "asymmetry": 0.2, "Vzz_axis": "at right angles to c"}}}, "structure": {"cell": {"a": 3.94, "c": 11.798}, "sites": [["Hf", "1a", 0, 0, 0], ["Cr", "2g", 0, 0, 0.3411], ["Pt", "1c", 0.5, 0.5, 0], ["Pt", "2e", 0, 0.5, 0.5], ["Pt", "2h", 0.5, 0.5, 0.335], ["Pt", "4i", 0, 0.5, 0.1704]], "relaxed_in": "r²SCAN", "starting_structure": "a guess, made by putting other elements into another crystal's structure, and relaxing or resizing it with learned potentials"}, "ground_state": {"method": "r²SCAN", "program": "dft", "energy_above_hull_meV_per_atom": 1, "magnetic_order": "ferromagnetic", "kind_of_order_is_decided_in_this_method": false}, "notes_on_the_results": {"notes": ["By Löwdin's projections in the DFT code, Pt1's d orbitals hold 8.95 electrons, and dxy + dx²−y² − (dxz + dyz)/2 − dz² is +0.01, with z along the axis of Vzz; Pt2's d orbitals hold 8.96 electrons, and dxy + dx²−y² − (dxz + dyz)/2 − dz² is +0.02, with z along the axis of Vzz; Pt4's d orbitals hold 8.96 electrons, and dxy + dx²−y² − (dxz + dyz)/2 − dz² is +0.05, with z along the axis of Vzz. These counts move charge from anions to cations, so they compare only between sites with like neighbours, and to about 0.03 electron. A positive imbalance makes Vzz more positive, but uneven p orbitals, which aren't counted, often outweigh it.", "The gradient at Pt1, Pt2, Pt3 and Pt4 is what is left of large parts that cancel.", "At Hf and Cr, a coarser mesh of k-points may change the gradient by up to a quarter, or by 0.04 × 10²¹ V/m² where it is small.", "We haven't compared a gradient at Pt1, Pt2, Pt3 and Pt4 with measurement, so the known error doesn't cover it.", "The remaining notes are on the crystal's structure and ground state.", "The magnetic order is undecided, since the lowest states are too close to rank with confidence."]}, "run_times": {"this_property": ["r²SCAN single point with electric field gradients (12 atoms, 1,014 k-points, spin-polarised): 65 s on 16 vCPUs (Intel Xeon).", "r²SCAN single point with electric field gradients on a coarser k-mesh as a check, 3 runs (12 atoms, 486 k-points, spin-polarised): 2.0 to 4.9 min each on 4 vCPUs (Intel Xeon), summing to 11 min.", "r²SCAN search for the lowest filling of the orbitals with electric field gradients on a coarser k-mesh as a check (12 atoms, 486 k-points, spin-polarised): 3.8 min on 4 vCPUs (Intel Xeon).", "r²SCAN single point (12 atoms, 1,024 k-points, spin-polarised): 70 s on 16 vCPUs (AMD EPYC).", "Together these used 94 vCPU-minutes."]}}